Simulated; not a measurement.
{"formula": "Cu4Ti7S16", "space_group": "R3m", "property": "surface energy and work function", "of": {"face": "(1 0 -1 1)", "terminations": ["S (out of 3 S), with Cu at 0.70 Å beneath it as cut", "2 S (out of 3 S), with S at 0.14 Å beneath it as cut"]}, "method": {"name": "r²SCAN on a slab", "program": "dft", "known_error": "In our r²SCAN tests, work functions were 0.2 eV too low on average and up to 0.7 (37 faces of 16 crystals), and five elements' mean surface energies within 21% of measurement; compounds' are untested."}, "notes": ["The surface stress is rough: in our test on one face of a metal, it went from 0.8 to 1.9 N/m with the mesh and the thickness.", "The cut shares one plane's atoms unevenly between the two sides, and a face that ends in a whole plane can have very different values.", "The cut breaks 7.3 Ti–S (2.39 to 2.45 Å) and 4.9 Cu–S (2.24 to 2.48 Å) bonds per nm², for the two new faces together.", "The slab's two sides differ, so its energy and stress are their means, and any pair of numbers is in the order of the terminations.", "The slab is bare and stoichiometric. A learned potential (PET-OMat) chose its cut and starting positions, from which r²SCAN relaxed it, with its middle held. A reconstruction may have been missed, and no other thickness was tried.", "The remaining notes are on the crystal's structure and ground state.", "r²SCAN puts Cu's and Ag's filled d levels too high, so such a compound's gap is typically 0.6 to 1.1 eV too narrow, and can close."], "values": {"mean_surface_energy_J_per_m2": 0.59, "work_function_eV": [5.78, 5.35], "mean_tensile_surface_stress_averaged_over_directions_N_per_m": 0.8, "outer_atoms_move_out_from_slab_middle_A": [{"S": -0.05}, {"S": {"least": 0.15, "greatest": 0.25}}]}, "structure": {"cell": {"a": 7.036, "c": 34.608}, "sites": [["Cu", "3a", 0, 0, 0], ["Cu", "3a", 0, 0, 0.1221], ["Cu", "3a", 0, 0, 0.3108], ["Cu", "3a", 0, 0, 0.6218], ["Ti", "3a", 0, 0, 0.8157], ["Ti", "9b", 0.1627, 0.8373, 0.3939], ["Ti", "9b", 0.1677, 0.8323, 0.8944], ["S", "3a", 0, 0, 0.1875], ["S", "3a", 0, 0, 0.4337], ["S", "3a", 0, 0, 0.6879], ["S", "3a", 0, 0, 0.9342], ["S", "9b", 0.1574, 0.8426, 0.7689], ["S", "9b", 0.16, 0.84, 0.2667], ["S", "9b", 0.1726, 0.8274, 0.5203], ["S", "9b", 0.1727, 0.8273, 0.0215]], "relaxed_in": "r²SCAN", "starting_structure": "a guess, made by putting other elements into another crystal's structure, and relaxing or resizing it with learned potentials", "slab": {"atoms": 54, "thickness_A": 12.0, "surface_cell": {"a": 7.04, "b": 12.23, "gamma": 106.7}}}, "ground_state": {"method": "r²SCAN", "program": "dft", "energy_above_hull_meV_per_atom": 0, "magnetic_order": "none"}, "notes_on_the_results": {"notes": ["Another cut of this face gives 0.58 J/m², as the mean of its two sides."]}, "run_times": {"this_property": ["The learned potential PET-OMat, first guess at the structure, which DFT may not use (27 atoms): 12 s on 4 vCPUs (AMD EPYC).", "The learned potential PET-OMat, screening and relaxations of candidate slabs, 4 runs: from 2.1 min (at most 112 atoms, 1 face) to 12 min (at most 112 atoms, 12 faces) on 16 vCPUs (AMD EPYC), summing to 22 min.", "r²SCAN relaxation in a fixed cell, 5 runs (cell with vacuum): from 51 s (27 atoms, 36 k-points, 5 steps) to 5.3 min (81 atoms, 18 k-points, 7 steps) on 16 vCPUs, summing to 13 min.", "r²SCAN single point, 10 runs: from 18 s (27 atoms, 64 k-points, cell with vacuum) to 8.8 min (54 atoms, 240 k-points) on 16 vCPUs (Intel Xeon), summing to 38 min.", "Together these used 19 vCPU-hours.", "These runs were for 5 cuts of its faces together."]}}